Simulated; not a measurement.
{"formula": "LaScO3", "space_group": "I4/mcm", "property": "relaxed structure and formation energy", "method": {"name": "r²SCAN", "program": "dft", "known_error": "On oxides and halides in our tests, it missed measured formation enthalpies by 0.07 eV per atom and volumes by 1% on average. Its competing phases and elements may have used any of our builds. Put on one zero, their energies agreed within 0.13 meV per atom in nine of ten, but about one magnetic run in fifty ended in another state."}, "notes": ["A learned potential took the relaxation's first steps, and DFT finished it. No distortion of lower symmetry was looked for, except any that an order of spins or orbitals brings, so the crystal may be unstable against one.", "The hull is built from a list of measured and predicted phases of these elements, in the same method. Most of those were relaxed by a learned potential and then loosely by DFT, which in a few left the potential's cell as it was.", "In our tests the cohesive energies of 22 transition metals missed by 0.4 eV per atom on average, and a compound carries its elements' errors in proportion.", "A label such as O1 counts that element's sites, in the structure's order.", "The formation energy is relative to double hcp La, hcp Sc (ferromagnetic in r²SCAN, unlike the real metal; the moments lower that metal by about 40 meV per Sc atom) and O₂ molecules.", "The gap in r²SCAN is typically 20 to 30% too narrow, by our tests."], "structure": {"cell": {"a": 5.692, "c": 8.142}, "sites": [["La", "4b", 0, 0.5, 0.25], ["Sc", "4c", 0, 0, 0], ["O", "4a", 0, 0, 0.25], ["O", "8h", 0.1774, 0.6774, 0]], "relaxed_in": "r²SCAN", "before_relaxation": {"source": "a calculated one from the Alexandria database", "space_group": "I4/mcm", "cell": {"a": 5.733, "c": 8.177}, "sites": [["La", "4b", 0, 0.5, 0.25], ["Sc", "4c", 0, 0, 0], ["O", "4a", 0, 0, 0.25], ["O", "8h", 0.175, 0.675, 0]]}}, "values": {"formation_energy_eV_per_atom": -3.784, "energy_above_hull_meV_per_atom": 49, "cohesive_energy_eV_per_atom": 7.08, "band_gap_eV": 3.75, "gap_is_direct": true, "least_direct_gap_eV": 3.75, "density_g_per_cm3": 5.84, "volume_Å3_per_atom": 13.19, "magnetic_order": "none", "dimensions_of_bonding": 3, "is_polar": false, "nearest_neighbours_Å": {"Sc–O": 2.04, "La–O": 2.49}, "neighbours": {"La": "8 O (4 at 2.49 and 4 at 2.85 Å) [4 more O at 3.30 Å]", "Sc": "6 O (2 at 2.04 and 4 at 2.10 Å) [ScO₆ octahedron]", "O1": "2 Sc at 2.04 Å (180° apart) and 4 La at 2.85 Å", "O2": "2 Sc at 2.10 Å (148° apart) and 2 La at 2.49 Å"}, "shortest_distances_of_other_pairs_Å": {"La–Sc": 3.5}, "lowest_mixture_of_other_formulas": [{"formula": "La2O3", "space_group": "P-3m1", "share_of_atoms": 0.5, "formation_energy_eV_per_atom": -3.683, "structure_is_from": "the Materials Project"}, {"formula": "Sc2O3", "space_group": "Ia-3", "share_of_atoms": 0.5, "formation_energy_eV_per_atom": -3.857, "structure_is_from": "the Materials Project"}], "energy_above_that_mixture_meV_per_atom": -14}, "measured": ["Measured on LaScO3 (Pnma): band gap 6.0 eV (onset of optical conductivity).", "Measured on LaScO3 (perovskite, Pnma): density 5.786 g/cm³ (from unit-cell volume).", "Measured on LaScO3 (Pnma): volume 13.31 Å³/atom (diffraction)."], "notes_on_the_results": {"notes": ["Through its 8 O, La shares edges with 6 La and 8 Sc, and corners with 4 La. Through its 6 O, Sc shares edges with 8 La, and corners with 6 Sc (Sc–O–Sc 148 to 180°).", "The crystal lies 49 meV per atom above another structure of this formula, a measured one (COD 1532823) in space group Pnma. That structure has a formation energy of −3.833 eV per atom and 13.3 Å³ per atom, and is listed with 20 atoms in its primitive cell. On its own mesh of k-points, that structure's gap is 4.5 eV in r²SCAN.", "No moments survive from a start with parallel spins.", "The band gap is direct, at Γ."]}, "run_times": {"relaxation_and_ground_state": ["The learned potential PET-MAD, first guess at the structure, which DFT may not use (10 atoms): 10 s on 4 vCPUs (Intel Xeon).", "r²SCAN single point, 2 runs (10 atoms): 7 s (75 k-points, spin-polarised) and 9 s (7×7×7 k-mesh) on 4 vCPUs (AMD EPYC).", "r²SCAN relaxation (10 atoms, 75 k-points, 5 steps): 9 s on 4 vCPUs (AMD EPYC).", "r²SCAN single point with band energies, 2 runs (10 atoms, 75 k-points): 6 s (bands at 3 k-points) and 9 s (bands at 63 k-points) on 4 vCPUs (AMD EPYC).", "Together these used 3.3 vCPU-minutes."]}}